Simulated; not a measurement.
{"formula": "LiSrY2(BO3)3", "space_group": "P321", "property": "orbital make-up of the electronic states", "method": {"name": "r²SCAN, with Löwdin's projections of the states", "program": "our DFT code", "known_error": "In our tests on 61 crystals, our DFT code and VASP agreed within 0.05 eV on a centre and 1 point on a share nine times in ten, but another choice of orbitals often changes a share by 10 to 60% of itself, and typically moves a centre by 0.1 eV, or by 0.3 for an early metal's d and 0.7 for a metal's p."}, "notes": ["Our DFT code projects the states on free atoms' orbitals, made orthogonal by Löwdin's method, and our own script averages over energy, so counts and shares are approximate.", "A shell's centre is the mean energy of the middle 80% of its filled states, over all its element's atoms, and its marks are the means around their 10% and 90% points. Its count includes its share of the bonds, so a formally empty shell has one too.", "What a shell has below the lowest energy that is counted, as in the 2s bands of N, O and F, is left out, so its count can be short.", "Energies are from the valence-band top, and states are counted down to −12 eV. A shell may have gaps between its marks, so its centre is a mean and needn't be a level. Weight in a distant band can pull a mark far out, and the centre too.", "The shares of the highest filled and the lowest empty state are means over any states that are degenerate with them. Those within 0.3 eV can differ, since a flatter band nearby can outweigh that state.", "The empty d shell of Sr is projected on for the shares, and not for the counts.", "The d shells of Sr and Y are wide enough to take in part of the neighbours' states, so their weight in the filled states can be too high.", "The remaining notes are on the crystal's structure and ground state.", "The gap in r²SCAN is typically 20 to 30% too narrow, by our tests."], "caution": "Some of these results are doubtful; see the notes after them.", "structure": {"cell": {"a": 10.323, "c": 6.387}, "sites": [["Li", "3e", 0.4937, 0, 0], ["Sr", "3f", 0.4922, 0, 0.5], ["Y", "6g", 0.1709, 0.815, 0.8626], ["B", "1a", 0, 0, 0], ["B", "2d", "1/3", "2/3", 0.8359], ["B", "6g", 0.1855, 0.8064, 0.3038], ["O", "3e", 0.8682, 0, 0], ["O", "6g", 0.0707, 0.3592, 0.1883], ["O", "6g", 0.0768, 0.6847, 0.1928], ["O", "6g", 0.1803, 0.5866, 0.8379], ["O", "6g", 0.1994, 0.3951, 0.515]], "relaxed_in": "r²SCAN", "starting_structure": "a calculated one from the Materials Project"}, "values": {"filled_shells": {"Y 4d": {"electrons_per_atom": 1.1, "centre_eV": -2.98, "lower_mark_eV": -5.4, "upper_mark_eV": -0.9}, "B 2p": {"electrons_per_atom": 1.0, "centre_eV": -4.01, "lower_mark_eV": -4.9, "upper_mark_eV": -2.8}, "O 2p": {"electrons_per_atom": 5.0, "centre_eV": -2.4, "lower_mark_eV": -5.2, "upper_mark_eV": -0.5}}, "shares_within_0.3_eV_of_the_valence_band_top_percent": {"O 2p": 95, "Y 4d": 2, "Sr 4d": 1, "the rest": 2}, "shares_within_0.3_eV_of_the_conduction_band_bottom_percent": {"Y 4d": 29, "Sr 4d": 7, "O 2p": 4, "B 2p": 3, "the rest": 58}, "shares_of_the_highest_filled_state_percent": {"O 2p": 95, "Y 4d": 2, "Sr 4d": 2, "the rest": 1}, "shares_of_the_lowest_empty_state_percent": {"Y 4d": 26, "Sr 4d": 7, "B 2p": 3, "O 2p": 2, "the rest": 62}}, "ground_state": {"method": "r²SCAN", "program": "our DFT code", "energy_above_hull_meV_per_atom": 0, "magnetic_order": "none"}, "notes_on_the_results": {"notes": ["The rest of the states lies in shells that aren't named, such as most elements' outer s, or in no orbital, as between the atoms. At the conduction-band bottom it is so large that the named shells are a poor description. Most metals' empty p shells aren't projected on, so their neighbours' counts and shares take in part of that weight."]}, "run_times": {"this_property": ["Our DFT code, r²SCAN single point with density of states, 2 runs (48 atoms, 36 k-points, 441-point k-mesh for the density of states): 96 s to 2.2 min each on 16 vCPUs (AMD EPYC).", "Of these, the runs added for the analysis of the shells (methods run: r²SCAN) used 35 vCPU-minutes.", "Of these, the runs added for the analysis of the band edges (methods run: r²SCAN) used 26 vCPU-minutes.", "A calculation may also rest on runs that weren't added for it."]}}